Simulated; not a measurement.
{"formula": "AlH3", "space_group": "R-3c", "property": "lattice thermal conductivity", "of": {"temperature_K": 600}, "method": {"name": "the phonons' Boltzmann equation with three-phonon, four-phonon and isotope scattering, and wave-like tunnelling between branches, on forces from r²SCAN", "program": "The DFT code, phono3py 4.13 and FourPhonon 1.3, with our own scripts for the force constants", "known_error": "In our test of r²SCAN near 300 K on 44 crystals that are bonded in three dimensions, it lay typically 13% above single crystals' measured values and 50% above polycrystals', and one in ten was off by a factor of 2. None of those was a metal or a magnet, or held hydrogen."}, "notes": ["The conductivity is a mean over directions, for the perfect lattice as it is at 0 K, whether or not that survives to this temperature.", "The force constants were fitted to the forces in 108 randomly displaced supercells, with Born charges found by perturbation theory with r²SCAN.", "The strongest bonds set the cubic forces' share, which says little of a loosely held atom.", "The carriers' medians are weighted by the heat that each mode carries, and that of the free path needn't be the product of the other two. These medians follow whichever modes still carry the heat, so more scattering can raise them.", "Branches are counted from the lowest at each wavevector.", "The phonons' mesh has 1,089 wavevectors, and a listed mode's share of the heat is that of all its equivalent wavevectors together. The modes nearest Γ also stand for the longer waves that the mesh misses, so their shares, and those of the lowest frequencies, depend on the mesh.", "Tunnelling between branches is in the conductivity, and is left out of the shares of the heat and of the medians.", "The grains' walls are taken to scatter every phonon. The values by axis within one grain have the bulk crystal's tunnelling.", "Hydrogen's zero-point motion is large, and its effect on the force constants is left out. In our test, r²SCAN gave LiH 1.5 times its measured conductivity, and NaH 3 times a pressed pellet's.", "Wavevectors q are in the reciprocal axes of the conventional cell.", "The remaining notes are on the crystal's structure and ground state.", "The gap in r²SCAN is typically 20 to 30% too narrow, by our tests."], "values": {"conductivity_W_per_m_K": 30, "conductivity_by_axis_W_per_m_K": {"a": 26, "b": 26, "c": 39}, "isotopically_pure_conductivity_W_per_m_K": 30, "conductivity_in_100_nm_grains_W_per_m_K": 22, "conductivity_by_axis_within_one_100_nm_grain_W_per_m_K": {"a": 19, "b": 19, "c": 26}, "frequency_below_which_heat_is_carried_in_100_nm_grains_cm-1": {"50%": 188, "90%": 304}, "percent_of_heat_by_the_lowest_three_branches_in_100_nm_grains": 81, "lattice_thermal_diffusivity_mm2_per_s": 9.2, "isochoric_heat_capacity_MJ_per_m3_K": 3.31, "heat_carriers": {"median_free_path_nm": 25, "median_speed_km_per_s": 5.2, "median_lifetime_ps": 5.4, "percent_of_heat_capacity_that_carries_half_the_heat": 4.0}, "frequency_below_which_heat_is_carried_cm-1": {"50%": 167, "90%": 287}, "percent_of_heat_by_frequency_cm-1": {"0 to 50": 5, "50 to 100": 18, "100 to 150": 20, "150 to 200": 23, "200 to 250": 18, "250 to 300": 7, "300 to 350": 4, "over 350": 4}, "percent_of_heat_by_branch": {"1": 29, "2": 28, "3": 29, "4": 6, "5": 3, "6": 1, "7 to 24": 4}, "modes_that_carry_the_most_heat": [{"branch": 1, "at": "q = (1/11, 0, 0)", "equivalent_wavevectors": 6, "frequency_cm-1": 45, "speed_km_per_s": 6.6, "lifetime_ps": 41, "percent_of_heat": 3.3}, {"branch": 3, "at": "q = (1/11, 0, 0)", "equivalent_wavevectors": 6, "frequency_cm-1": 64, "speed_km_per_s": 8.9, "lifetime_ps": 17, "percent_of_heat": 2.4}, {"branch": 3, "at": "q = (0, 0, 1/3)", "equivalent_wavevectors": 2, "frequency_cm-1": 87, "speed_km_per_s": 8.9, "lifetime_ps": 34, "percent_of_heat": 2.3}, {"branch": 2, "at": "q = (1/11, 0, 0)", "equivalent_wavevectors": 6, "frequency_cm-1": 45, "speed_km_per_s": 6.1, "lifetime_ps": 32, "percent_of_heat": 2.1}, {"branch": 3, "at": "q = (1/11, 0, 1/3)", "equivalent_wavevectors": 6, "frequency_cm-1": 107, "speed_km_per_s": 8.5, "lifetime_ps": 14, "percent_of_heat": 1.9}, {"branch": 2, "at": "q = (0, 1/11, 1/3)", "equivalent_wavevectors": 6, "frequency_cm-1": 67, "speed_km_per_s": 5.9, "lifetime_ps": 28, "percent_of_heat": 1.8}, {"branch": 2, "at": "q = (1/11, 1/11, 1/3)", "equivalent_wavevectors": 12, "frequency_cm-1": 92, "speed_km_per_s": 6.4, "lifetime_ps": 12, "percent_of_heat": 1.5}, {"branch": 1, "at": "q = (1/11, 0, 1/3)", "equivalent_wavevectors": 6, "frequency_cm-1": 60, "speed_km_per_s": 4.7, "lifetime_ps": 34, "percent_of_heat": 1.4}], "heat_capacity_weighted_anharmonic_linewidth_percent_of_frequency": 2.7, "cubic_forces_at_classical_thermal_displacements_percent_of_harmonic": 27, "four_phonon_percent_of_heat_carrying_phonons_scattering": 12, "tunnelling_percent_of_conductivity": 3}, "structure": {"cell": {"a": 4.434, "c": 11.761}, "sites": [["Al", "6b", 0, 0, 0], ["H", "18e", 0.3728, 0, 0.25]], "relaxed_in": "r²SCAN", "starting_structure": "a calculated one from the Materials Project"}, "ground_state": {"method": "r²SCAN", "program": "dft", "energy_above_hull_meV_per_atom": 0, "magnetic_order": "none"}, "notes_on_the_results": {"notes": ["The conductivity would be 14% higher without four-phonon scattering, and 1% lower in the relaxation-time approximation.", "Our own correction for the longest sound waves, which phono3py's mesh samples poorly, gives 9% of the conductivity.", "Tunnelling isn't calculated again for the mean values without four-phonon scattering, with one isotope of each element and in grains, but is held at 0.80 W/(m K).", "By the fitted force constants, the lowest optical mode at Γ is 331 cm⁻¹, moving the atoms mostly perpendicular to c, with 93% of its kinetic energy on Al; and the lowest mode of the waves that double the cell, at q = (0, 1/2, 1), is 152 cm⁻¹, with 96% of its kinetic energy on Al.", "A separate calculation of its harmonic spectrum, by frozen waves, found no imaginary mode at its own wavevectors."]}, "run_times": {"this_property": ["Drawing of randomly displaced supercells: 2 s on 4 vCPUs (AMD EPYC).", "r²SCAN single point, 66 runs: from 5 s (24 atoms, 36 k-points) to 11 s (40 atoms, 16 k-points) on 4 vCPUs (AMD EPYC), summing to 8.0 min.", "r²SCAN single point, 46 runs: from 3 s (32 atoms, 36 k-points) to 8 s (40 atoms, 60 k-points) on 16 vCPUs (AMD EPYC), summing to 4.1 min.", "r²SCAN DFPT permittivity and Born charges with their ground state (8 atoms, 5×5×5 k-mesh, further k-points of its own for the field's response): 7 s on 4 vCPUs (AMD EPYC).", "phono3py and FourPhonon, phonon Boltzmann transport with three-phonon scattering and randomly sampled four-phonon processes, after a fit of force constants to given forces (8 atoms, 1,089 three-phonon q-points): 2.5 min on 16 vCPUs (Intel Xeon).", "Together these used 2.3 vCPU-hours."]}}